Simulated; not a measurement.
{"formula": "Gd2OSe2", "space_group": "Pnma", "property": "altermagnetism and spin splitting", "method": {"name": "r²SCAN", "program": "dft", "known_error": "Its classing of a given order agreed with a second analysis for all 137 antiferromagnets in our tests, and r²SCAN overstated the largest splitting by 40% in the one metal that we set against photoemission (Yang et al., arXiv:2405.12575)."}, "notes": ["These values belong to the calculated collinear order, which may well not be the real one, and another order would have others.", "The remaining notes are on the crystal's structure and ground state.", "The gap in r²SCAN is typically 20 to 30% too narrow, by our tests.", "r²SCAN can choose the wrong magnetic order, or give one to a crystal that really has none."], "caution": "Some of these results are doubtful; see the notes after them.", "structure": {"cell": {"a": 16.209, "b": 3.962, "c": 7.074}, "sites": [["Gd", "4c", 0.0387, 0.25, 0.198], ["Gd", "4c", 0.1609, 0.25, 0.7593], ["O", "4c", 0.0304, 0.25, 0.8726], ["Se", "4c", 0.3196, 0.25, 0.5513], ["Se", "4c", 0.4012, 0.25, 0.0116]], "relaxed_in": "r²SCAN", "starting_structure": "a measured one from the Crystallography Open Database"}, "values": {"is_altermagnet": true, "largest_spin_moment_within_a_sphere_μB": 6.87, "wave_type": "d", "mean_splitting_in_the_top_1_eV_of_filled_states_eV": 0.01, "mean_splitting_in_the_bottom_1_eV_of_empty_states_eV": 0.003, "largest_splitting_in_those_filled_states_eV": 0.081, "is_clearly_below_other_sorts_of_order": false, "best_other_order_less_best_altermagnet_meV_per_magnetic_atom": 0.1}, "ground_state": {"method": "r²SCAN", "program": "dft", "energy_above_hull_meV_per_atom": 0, "magnetic_order": "antiferromagnetic"}, "notes_on_the_results": {"notes": ["In the calculated order, spins are parallel out to 3.65 Å, and opposed in all of the Gd1–Gd2 pairs at 3.68 Å and in all at 3.80 Å. An element's sites are numbered as they come in the structure. The real crystal's pattern can be another.", "It is an altermagnet, of d-wave type. No translation or inversion takes one spin's atoms to the other's, but a twofold screw rotation does. So the two spins' bands are split, with a sign that changes across two surfaces through Γ. Of the orders that were searched, the best that isn't an altermagnet lies within 0.5 meV per Gd of it, which is too close to rank. An order that alternates from cell to cell is no altermagnet. For each of the 7 distinct ways to double the cell, the one that is most like this order was also run, with no atom moved from this order's own relaxed structure. The lowest of those, which alternates across the (100) planes, lies within 0.5 meV per Gd of it, which is too close to rank. The energy that is given for the best other order counts the lowest of the doubled cells too.", "The splittings leave out spin–orbit coupling, and are between each band and the same band of the other spin at its k-point. A mean splitting is over a mesh of 251 k-points that is skewed to keep off the planes where symmetry allows no splitting. The largest splitting found in the top 1 eV of the filled states is 0.081 eV, between −1.06 and −0.98 eV from the valence top, at a point near k = (0.25, 0.08, 0.4). Bands are paired in order of energy, which understates a splitting where they cross. Here k is in the reciprocal axes of the conventional cell.", "The remaining notes are on the crystal's structure and ground state.", "An estimate puts this formula's other structure higher. It rests on a stored DFT result in the DFT code's r²SCAN+rVV10, shifted by a fit to the scale of the DFT code's r²SCAN. Only the shift depends on a structure that a learned potential relaxed."]}, "run_times": {"this_property": ["r²SCAN single point with band energies (20 atoms, 100 k-points, bands at 125 k-points, spin-polarised): 77 s on 16 vCPUs (AMD EPYC).", "r²SCAN single point, 8 runs (spin-polarised): from 34 s (20 atoms, 80 k-points) to 2.0 min (40 atoms, 40 k-points) on 16 vCPUs (AMD EPYC), summing to 9.0 min.", "Together these used 2.7 vCPU-hours."]}}